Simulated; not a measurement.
{"formula": "RbSO2F", "space_group": "P2_1/m", "property": "infrared spectrum", "method": {"name": "r²SCAN, from the harmonic vibrations at Γ and the Born charges", "program": "dft", "known_error": "In our tests of r²SCAN on 200 measured infrared and Raman lines of 41 crystals, half of the frequencies were within 1.6% and nine in ten within 7%, soft ones worst, but no intensity was compared with a measurement."}, "notes": ["By symmetry, the optical modes are 9Ag + 6Bg, seen in Raman spectra alone; and 5Au + 7Bu, seen in infrared spectra alone.", "Only a few kinds of bond are examined in naming a mode's motion, so it may also stretch others.", "The lines are at their harmonic, transverse frequencies. Stability away from Γ wasn't calculated. Intensities are areas, averaged over directions and for a mole of the formula as it's written. A relative one has the largest as 100, and is null where symmetry forbids the line. Brackets give the direction of the field that is absorbed. Only the main shares of the kinetic energy are given.", "The remaining notes are on the crystal's structure and ground state.", "The gap in r²SCAN is typically 20 to 30% too narrow, by our tests."], "structure": {"cell": {"a": 4.78, "b": 5.918, "c": 7.058, "beta": 106.19}, "sites": [["Rb", "2e", 0.1623, 0.25, 0.2852], ["S", "2e", 0.3966, 0.25, 0.8243], ["O", "4f", 0.3308, 0.0447, 0.7026], ["F", "2e", 0.7831, 0.25, 0.8737]], "relaxed_in": "r²SCAN", "starting_structure": "a calculated one from the Materials Project"}, "values": {"infrared_active_lines": 12, "strongest_line_cm-1": 1170, "its_intensity_km_per_mol": 638, "total_intensity_km_per_mol": 1449, "highest_polar_longitudinal_frequency_cm-1": 1231, "lines": [{"frequency_cm-1": 42, "symmetry": "Bg", "relative_intensity": null, "raman_active": true, "kinetic_energy": "Rb 35%, S 27%, F 19%"}, {"frequency_cm-1": 46, "symmetry": "Ag", "relative_intensity": null, "raman_active": true, "kinetic_energy": "Rb 50%, S 20%, F 16%"}, {"frequency_cm-1": 63, "symmetry": "Ag", "relative_intensity": null, "raman_active": true, "kinetic_energy": "Rb 67%"}, {"frequency_cm-1": 71, "symmetry": "Bg", "relative_intensity": null, "raman_active": true, "kinetic_energy": "Rb 40%, O 38%, F 20%", "motion": "turns SO₂F groups"}, {"frequency_cm-1": 76, "symmetry": "Au (∥ b)", "relative_intensity": 2, "raman_active": false, "kinetic_energy": "F 47%, Rb 24%, O 22%"}, {"frequency_cm-1": 91, "symmetry": "Bu (⊥ b)", "relative_intensity": 3, "raman_active": false, "kinetic_energy": "F 52%, Rb 31%, S 17%"}, {"frequency_cm-1": 91, "symmetry": "Ag", "relative_intensity": null, "raman_active": true, "kinetic_energy": "F 47%, Rb 37%"}, {"frequency_cm-1": 100, "symmetry": "Bu (⊥ b)", "relative_intensity": 6, "raman_active": false, "kinetic_energy": "Rb 48%, O 23%, S 22%"}, {"frequency_cm-1": 104, "symmetry": "Ag", "relative_intensity": null, "raman_active": true, "kinetic_energy": "Rb 31%, O 27%, S 27%", "motion": "shifts SO₂F groups"}, {"frequency_cm-1": 105, "symmetry": "Bg", "relative_intensity": null, "raman_active": true, "kinetic_energy": "O 72%"}, {"frequency_cm-1": 111, "symmetry": "Au (∥ b)", "relative_intensity": 0, "raman_active": false, "kinetic_energy": "O 62%, S 20%", "motion": "turns SO₂F groups"}, {"frequency_cm-1": 116, "symmetry": "Au (∥ b)", "relative_intensity": 4, "raman_active": false, "kinetic_energy": "O 81%, Rb 18%", "motion": "turns SO₂F groups"}, {"frequency_cm-1": 122, "symmetry": "Bg", "relative_intensity": null, "raman_active": true, "kinetic_energy": "O 56%, F 17%, S 16%", "motion": "turns SO₂F groups"}, {"frequency_cm-1": 124, "symmetry": "Ag", "relative_intensity": null, "raman_active": true, "kinetic_energy": "O 46%, F 28%", "motion": "turns SO₂F groups"}, {"frequency_cm-1": 130, "symmetry": "Bu (⊥ b)", "relative_intensity": 4, "raman_active": false, "kinetic_energy": "O 40%, F 34%, Rb 20%", "motion": "turns SO₂F groups"}, {"frequency_cm-1": 350, "symmetry": "Bg", "relative_intensity": null, "raman_active": true, "kinetic_energy": "O 57%, F 33%", "motion": "bends SO₂F groups"}, {"frequency_cm-1": 350, "symmetry": "Au (∥ b)", "relative_intensity": 2, "raman_active": false, "kinetic_energy": "O 57%, F 32%", "motion": "bends SO₂F groups"}, {"frequency_cm-1": 361, "symmetry": "Bu (⊥ b)", "relative_intensity": 17, "raman_active": false, "kinetic_energy": "F 68%, O 28%"}, {"frequency_cm-1": 364, "symmetry": "Ag", "relative_intensity": null, "raman_active": true, "kinetic_energy": "F 67%, O 30%"}, {"frequency_cm-1": 471, "symmetry": "Bu (⊥ b)", "relative_intensity": 48, "raman_active": false, "kinetic_energy": "S 49%, O 38%", "motion": "bends SO₂F groups"}, {"frequency_cm-1": 472, "symmetry": "Ag", "relative_intensity": null, "raman_active": true, "kinetic_energy": "S 50%, O 36%"}, {"frequency_cm-1": 574, "symmetry": "Bu (⊥ b)", "relative_intensity": 14, "raman_active": false, "kinetic_energy": "O 59%, S 37%", "motion": "bends SO₂F groups"}, {"frequency_cm-1": 577, "symmetry": "Ag", "relative_intensity": null, "raman_active": true, "kinetic_energy": "O 62%, S 34%", "motion": "bends SO₂F groups"}, {"frequency_cm-1": 1106, "symmetry": "Bu (⊥ b)", "relative_intensity": 27, "raman_active": false, "kinetic_energy": "O 73%, S 27%", "motion": "stretches S–O symmetrically"}, {"frequency_cm-1": 1109, "symmetry": "Ag", "relative_intensity": null, "raman_active": true, "kinetic_energy": "O 73%, S 27%", "motion": "stretches S–O symmetrically"}, {"frequency_cm-1": 1170, "symmetry": "Au (∥ b)", "relative_intensity": 100, "raman_active": false, "kinetic_energy": "O 58%, S 42%", "motion": "stretches S–O antisymmetrically"}, {"frequency_cm-1": 1186, "symmetry": "Bg", "relative_intensity": null, "raman_active": true, "kinetic_energy": "O 58%, S 42%", "motion": "stretches S–O antisymmetrically"}]}, "ground_state": {"method": "r²SCAN", "program": "dft", "energy_above_hull_meV_per_atom": 53, "magnetic_order": "none"}, "notes_on_the_results": {"notes": ["The Born charges, as means over directions and each element's atoms, are 1.24 for Rb, 2.18 for S, −1.16 for O and −1.11 for F. A line's dipole needn't follow from the mean Born charges, since their principal values run from 1.31 to 2.77 for S, from −2.01 to −0.68 for O and from −2.19 to −0.52 for F."]}, "run_times": {"this_property": ["r²SCAN DFPT Γ-point phonons, permittivity and Born charges with their ground state (10 atoms, 48 k-points, further k-points of its own for the field's response): 34 s on 4 vCPUs (Intel Xeon 6975P-C)."]}}